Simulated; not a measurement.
{"formula": "BeAm2Si2O7", "space_group": "P-42_1m", "property": "effective masses", "method": {"name": "r²SCAN without spin–orbit coupling or phonons, as the bare bands' conductivity masses, averaged over each edge's carriers at 300 K", "program": "The DFT code and BoltzTraP2 26.3.1"}, "notes": ["A carrier's mass is the harmonic mean over directions.", "The distance to the next band is the least at one k-point, among the states within 0.1 eV of the edge.", "A density-of-states mass is that of one band with both spins which would hold as many carriers.", "The moments are held in their order, which a real crystal may have lost at 300 K. Another order, even of nearly the same energy, can halve or double a heavy mass.", "Values are capped at 50 mₑ. A heavier mass is only rough, and the interpolation's noise can make it far too light.", "In reality an actinide's 5f bands are much changed by spin–orbit coupling and by correlation, which are left out, so the figures for any edge that is made of them are only a rough guide.", "The remaining notes are on the crystal's structure and ground state.", "Nearly all the compounds of Am from which the hull is built are copies of like elements' compounds, so a missing competing phase is likelier than usual.", "A partly filled 5f shell has several states in r²SCAN, and a calculation can end in one that is up to 0.1 eV per atom above the lowest, with another gap and another ranking of the magnetic orders. In our tests against measurement, r²SCAN bound trivalent americium too weakly, by about 0.8 eV for each Am atom, and tetravalent by 0.4. So it can make americium divalent where it really isn't.", "The ground state's moments on americium are the spins alone, without the orbital moments that spin–orbit coupling brings. In trivalent americium, the usual kind, the orbital moment cancels the spin, so americium may really have no moment.", "r²SCAN puts the filled 5f levels of americium too high and the empty ones too low, so the real gap may be much wider than r²SCAN's, as it was by 1.5 to 2 eV in our tests of three dioxides.", "The ground state's two gaps alone don't show whether spin–orbit coupling has inverted the bands.", "With spin–orbit coupling a gap in r²SCAN is usually too narrow, unless the bands are inverted, so it needn't be nearer the real one than the gap without.", "r²SCAN can choose the wrong magnetic order, or give one to a crystal that really has none."], "caution": "Some of these results are doubtful; see the notes after them.", "values": {"electron_mass_mₑ": 0.54, "electron_masses_by_direction_mₑ": {"in the ab plane": 0.55, "along c": 0.53}, "electron_density_of_states_mass_mₑ": 0.35, "effective_density_of_conduction_states_at_300_K_per_cm3": 5.1e+18, "conduction_bottom_at": "Γ", "distance_to_the_next_conduction_band_of_its_spin_eV": 0.91, "distance_to_the_conduction_bottom_of_the_other_spin_eV": 0.36, "hole_mass_mₑ": "over 50", "hole_masses_by_direction_mₑ": {"in the ab plane": "over 50", "along c": "over 50"}, "hole_density_of_states_mass_mₑ": 15, "effective_density_of_valence_states_at_300_K_per_cm3": 1.5e+21, "valence_top_at": "Z", "distance_to_the_next_valence_band_of_its_spin_eV": 0.0, "distance_to_the_valence_top_of_the_other_spin_eV": "over 3"}, "structure": {"cell": {"a": 7.551, "c": 5.32}, "sites": [["Be", "2a", 0, 0, 0], ["Am", "4e", 0.1621, 0.6621, 0.4849], ["Si", "4e", 0.3532, 0.8532, 0.035], ["O", "2c", 0, 0.5, 0.8575], ["O", "4e", 0.3568, 0.8568, 0.7333], ["O", "8f", 0.0842, 0.1676, 0.8341]], "relaxed_in": "r²SCAN", "starting_structure": "a guess, made by putting other elements into another crystal's structure, with its cell estimated from like compounds, by learned potentials and a fit to DFT's volumes"}, "ground_state": {"method": "r²SCAN", "program": "dft", "energy_above_hull_meV_per_atom": 38, "magnetic_order": "ferromagnetic"}, "notes_on_the_results": {"notes": ["Spin–orbit coupling, which is left out, takes much of r²SCAN's gap, so the real masses may be far from these, and even several times lighter.", "Holes, whose edge lies at Z: 61 mₑ in the ab plane and 55 along c, with a harmonic mean of 59. Their density-of-states mass, that of one band with both spins which would hold as many carriers as all their valleys do, is 15.3 mₑ. At the edge's own wavevector, the next band of its spin lies 0.04 eV lower. Among the states within 0.1 eV of the edge, that vertical distance falls to zero. The other spin's edge lies about 4.87 eV lower.", "The gap of these bands, 0.31 eV, is well under HSE06's, 1.50, so their edges may be other states than the real ones, or have other shapes."], "on_the_method": {"known_error": "We have no test on magnets or on bands as narrow as its holes', whose masses depend strongly on the functional, and whose real carriers often hop as small polarons."}}, "run_times": {"this_property": ["r²SCAN single point with band energies, 5 runs (24 atoms, 128 k-points, spin-polarised): from 58 s (bands at 27 k-points) to 5.8 min (bands at 320 k-points) on 16 vCPUs (Intel Xeon), summing to 13 min.", "BoltzTraP2, band interpolation and Boltzmann transport (24 atoms, 28 bands, 116 irreducible k-points): 9 s on 4 vCPUs (AMD EPYC).", "Together these used 3.4 vCPU-hours."]}}